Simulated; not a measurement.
{"formula": "Cd2SiO4", "space_group": "Fddd", "property": "relaxed structure and ground state", "method": {"name": "r²SCAN", "program": "dft", "in_general": "The crystal is relaxed with density functional theory in a plane-wave PAW code, using r²SCAN, a meta-GGA functional, with spin. DFT starts from a learned potential's guess (PET-MAD or PET-OMat) where that lies near the starting structure, and from the starting structure too where the guess goes far. A few collinear magnetic orders are tried wherever a moment survives, and the relaxation keeps the starting symmetry unless such an order lowers it. All this is at 0 K, for perfectly ordered crystals, without zero-point energy, spin–orbit coupling, a Hubbard U or long-range dispersion forces."}, "values": {"volume_Å3_per_atom": 12.51, "density_g_per_cm3": 6.01, "formation_energy_eV_per_atom": -2.073, "cohesive_energy_eV_per_atom": 4.67, "band_gap_eV": 2.18, "least_direct_gap_eV": 2.29, "magnetic_order": "none"}, "structure": {"origin_choice": 2, "cell": {"a": 6.013, "b": 9.815, "c": 11.871}, "sites": [["Cd", "16f", 0.125, 0.4407, 0.125], ["Si", "8a", 0.125, 0.125, 0.125], ["O", "32h", 0.0306, 0.2709, 0.4488]], "relaxed_in": "r²SCAN", "starting_structure": "a calculated one from the Materials Project", "before_relaxation": {"space_group": "Fddd", "origin_choice": 2, "cell": {"a": 6.018, "b": 9.836, "c": 11.923}, "sites": [["Cd", "16f", 0.125, 0.4408, 0.125], ["Si", "8a", 0.125, 0.125, 0.125], ["O", "32h", 0.0307, 0.2712, 0.4487]]}}, "notes_on_the_results": {"notes": ["Relaxed Cd₂SiO₄: space group Fddd, 14 atoms in the primitive cell, 12.51 Å³ per atom, 6.01 g/cm³", "Neighbours: Cd has 6 O (2 at 2.20, 2 at 2.38 and 2 at 2.44 Å) [distorted CdO₆ trigonal prism]. Si has 4 O at 1.64 Å [SiO₄ tetrahedron, angles 103 to 115°]. O has 1 Si at 1.64 Å and 3 Cd (1 at 2.20, 1 at 2.38 and 1 at 2.44 Å). The shortest Cd–Si distance is 3.10 Å and Cd–Cd 3.27 Å.", "Formation energy: −2.073 eV per atom, from hcp Cd (space group P6_3/mmc), Si (space group Fd-3m) and O₂ molecules.", "Magnetism: no moments survive from a start with parallel spins.", "Band gap (r²SCAN): 2.18 eV, indirect, from a point near k = (0, 0, 0.67) to Γ. The least direct gap is 2.29 eV, at Γ. Here k is in the reciprocal axes of the conventional cell."]}, "run_times": {"this_calculation": ["r²SCAN single point (14 atoms, 63 k-points, spin-polarised): 14 s on 4 vCPUs (Intel Xeon Platinum 8259CL).", "r²SCAN single point (14 atoms, 245 k-points): 3 s on one H100 GPU.", "r²SCAN relaxation (14 atoms, 63 k-points, 5 steps): 9 s on 4 vCPUs (AMD EPYC 9R45).", "r²SCAN single point with band energies, 2 runs (14 atoms, 63 k-points): 8 s (bands at 12 k-points) and 16 s (bands at 89 k-points) on 4 vCPUs (Intel Xeon).", "Together these used 3.1 vCPU-minutes and 3 s of an H100."]}}